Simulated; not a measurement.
{"material": "amorphous Si₆₄Mg₂₉Al₇ oxide", "nominal_atomic_percent": {"Al": 2.62, "Mg": 10.84, "O": 62.62, "Si": 23.93}, "how_its_cells_were_made": "The learned potential PET-MAD-S 1.6 cooled 6 melts of about 99 atoms (starting temperature 3800 to 4400 K) at 85 to 96 K/ps, with its pressure corrected to DFT's, to 45% of their starting temperature, and then to 300 K in a few ps. VASP, in r²SCAN+rVV10 without spin, then relaxed each glass's atoms and volume at 0 K. Springs kept the hot anions from pairing. So fast a quench leaves more disorder than a real glass has, and the composition may really crystallise or unmix.", "cell": "Number 5 of 6. One cell's values scatter about the glass's.", "atoms_in_the_cell": {"Al": 2, "Mg": 11, "O": 62, "Si": 24}, "structure": {"method": "A learned potential's quench, last relaxed in r²SCAN+rVV10 by our DFT code.", "cubic_cell_side_angstrom": 10.712, "positions_angstrom": {"Al": [[6.58, 2.53, 3.83], [3.96, 10.16, 8.39]], "Mg": [[10.01, 7.2, 6.83], [1.32, 0.94, 6.17], [9.01, 1.32, 8.23], [10.51, 10.27, 3.75], [2.61, 1.65, 3.07], [4.06, 4.89, 1.37], [8.28, 4.37, 7.17], [8.1, 9.82, 5.86], [1.18, 7.42, 2.08], [4.76, 0.7, 5.61], [0.36, 6.95, 9.68]], "O": [[3.89, 0.41, 3.88], [2.29, 2.24, 9.12], [5.67, 2.46, 5.45], [0.51, 5.96, 7.93], [6.8, 10.11, 0.86], [0.36, 8.36, 3.61], [5.22, 9.07, 2.94], [1.4, 9.97, 5.25], [9.29, 6.31, 3.2], [3.69, 0.9, 7.36], [2.33, 2.32, 4.94], [2.25, 5.79, 1.96], [5.14, 5.0, 5.44], [9.04, 5.64, 5.9], [3.81, 3.43, 7.15], [9.28, 0.48, 5.05], [4.77, 6.34, 3.0], [7.27, 8.39, 9.42], [9.77, 8.02, 8.59], [4.57, 0.39, 1.33], [2.81, 8.06, 3.76], [9.38, 10.68, 1.94], [0.43, 0.72, 7.93], [10.69, 2.63, 5.44], [0.82, 4.02, 3.39], [9.09, 9.9, 10.31], [5.89, 4.02, 3.11], [3.13, 6.02, 7.64], [8.58, 2.49, 6.74], [10.34, 6.86, 0.83], [2.94, 3.32, 2.02], [1.34, 7.36, 5.96], [8.46, 10.18, 7.75], [3.66, 5.01, 10.19], [4.35, 8.76, 0.29], [4.87, 2.42, 9.3], [6.31, 3.88, 7.64], [10.47, 2.63, 9.34], [7.04, 6.27, 4.25], [9.15, 4.53, 10.2], [2.59, 9.95, 9.42], [8.41, 8.38, 1.86], [5.09, 6.88, 9.14], [6.45, 4.18, 10.37], [1.73, 8.89, 1.03], [9.63, 2.36, 1.12], [0.79, 1.0, 2.7], [8.84, 8.06, 5.31], [7.58, 5.92, 8.86], [4.91, 7.67, 5.13], [1.63, 4.76, 5.81], [6.12, 9.95, 5.83], [6.34, 0.91, 3.26], [0.74, 4.11, 0.67], [6.56, 7.6, 7.06], [0.7, 0.77, 0.05], [7.73, 6.1, 0.96], [5.32, 10.53, 9.39], [8.25, 2.82, 4.16], [4.19, 8.91, 7.26], [2.47, 7.35, 9.77], [7.59, 2.13, 9.25]], "Si": [[2.75, 8.82, 10.57], [1.65, 4.31, 2.02], [1.71, 5.97, 6.87], [1.24, 3.5, 4.87], [10.54, 1.03, 1.41], [5.44, 8.57, 6.34], [5.75, 5.38, 3.96], [9.14, 2.1, 5.28], [10.17, 3.42, 0.02], [1.52, 8.46, 4.72], [8.35, 9.76, 1.04], [4.41, 7.86, 3.63], [5.3, 10.11, 0.22], [6.34, 3.05, 9.17], [8.57, 6.59, 4.66], [3.64, 2.29, 8.28], [0.9, 1.42, 9.28], [3.59, 6.23, 9.21], [9.0, 6.88, 1.71], [6.55, 7.2, 8.62], [5.06, 0.01, 2.85], [7.7, 5.2, 10.36], [5.21, 3.71, 6.39], [8.67, 9.13, 8.94]]}}, "density": {"method": "The volume that VASP's r²SCAN+rVV10 gave after the learned potential's quench.", "known_error": "It was 4% from the measured density (root mean square) in 45 oxide glasses and dense films.", "g_per_cm3": 2.68}, "thermal_conductivity": {"method": "Calculated by the harmonic theory of Allen and Feldman, in r²SCAN+rVV10 without spin, by our plane-wave PAW DFT code. That relaxed the cell's atoms again at its volume, to 0.003 eV/Å, and found its force constants by perturbation theory, at 500 eV and Γ. They were interpolated to 4×4×4 wavevectors, with the long-ranged forces of the Born charges. A mode's diffusivity sums its couplings to the others by the heat flux, and we gave that sum's delta function a Gaussian's standard deviation of 1.5 meV, which is four spacings of the lower half of the modes. The modes have Bose–Einstein statistics, and the structure is frozen at every temperature. Anharmonicity, the long free paths of sound waves, any electrons' heat and a film's interfaces are left out.", "known_error": "It usually reads low, and it failed its check on films. For about 55 bulk oxide glasses at room temperature, it gave a median 0.8 of the measured value, and 0.65 to 1.1 for eight in ten. About a quarter of those were measured as diffusivities, which we multiplied by our own heat capacities. For 19 oxide and nitride films the median was 0.8 too, but that range was 0.5 to 1.6, and it predicted the changes between one laboratory's films no better than assuming none. In–Zn and In–Ga–Zn oxides read 0.45 to 0.75, and no oxide of Hf or Zr could be checked. Other temperatures are nearly unchecked, and the cold values can be much lower still, as Si₃N₄'s was at 100 K.", "at_300_k_w_per_m_k": 1.03, "along_x_y_and_z_at_300_k_w_per_m_k": [0.961, 1.09, 1.03], "by_temperature_w_per_m_k": {"100 K": 0.491, "150 K": 0.699, "200 K": 0.844, "250 K": 0.948, "300 K": 1.03, "400 K": 1.13, "500 K": 1.2, "600 K": 1.24}}, "dielectric_response": {"method": "Perturbation theory in r²SCAN+rVV10 by our DFT code, on a shifted 2×2×2 mesh, with the ions' part from the harmonic modes at Γ. One soft mode can dominate that part in a cell.", "known_error": "These weren't themselves checked against measurements. In 356 oxide cells both constants were a median 2% above those of a method in VASP, whose static constant erred by about 25% against measured oxides. That one was 1.6 to 1.8 times too high for five of nine films with much La or Zr, and only 0.4 to 0.6 of the four highest measured constants, those of Nb₂O₅, SrTa₂O₆, LaLuO₃ and a bismuth borate.", "electronic_dielectric_constant": 2.48, "static_dielectric_constant": 6.02, "mean_born_charges_e": {"Al": 2.58, "Mg": 2.04, "O": -1.66, "Si": 3.15}}, "run_times": ["r²SCAN+rVV10 relaxation, perturbation theory with a field and Allen–Feldman sums in our DFT code (99 atoms): 424 s on 16 vCPUs (AMD EPYC)."]}